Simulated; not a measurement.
{"formula": "RbScPuBr6", "space_group": "P-31c", "property": "effective masses", "method": {"name": "r²SCAN+rVV10 without spin–orbit coupling or phonons, as the bare bands' conductivity masses, averaged over each edge's carriers at 300 K", "program": "The DFT code and BoltzTraP2 26.3.1"}, "notes": ["A carrier's mass is the harmonic mean over directions.", "The distance to the next band is the least at one k-point, among the states within 0.1 eV of the edge.", "The masses are averaged over magnetic domains.", "A density-of-states mass is that of one band with both spins which would hold as many carriers.", "The moments are held in their order, which a real crystal may have lost at 300 K. Another order, even of nearly the same energy, can halve or double a heavy mass.", "Values are capped at 50 mₑ. A heavier mass is only rough, and the interpolation's noise can make it far too light.", "In reality an actinide's 5f bands are much changed by spin–orbit coupling and by correlation, which are left out, so the figures for any edge that is made of them are only a rough guide.", "Coordinates of k are in the reciprocal axes of the conventional cell.", "The remaining notes are on the crystal's structure and ground state.", "A partly filled 5f shell has several states in r²SCAN, and a calculation can end in one that is up to 0.1 eV per atom above the lowest, with another gap and another ranking of the magnetic orders.", "r²SCAN puts the filled 5f levels of plutonium too high and the empty ones too low, so the real gap may be much wider than r²SCAN's, as it was by 1.5 to 2 eV in our tests of three dioxides.", "r²SCAN+rVV10 can choose the wrong magnetic order, or give one to a crystal that really has none."], "caution": "Some of these results are doubtful; see the notes after them.", "values": {"electron_mass_mₑ": 14, "electron_masses_by_direction_mₑ": {"in the ab plane": 10, "along c": 48}, "electron_density_of_states_mass_mₑ": 7.3, "effective_density_of_conduction_states_at_300_K_per_cm3": 5e+20, "conduction_bottom_at": "near k = (0.55, −0.27, 0.47)", "distance_to_the_next_conduction_band_of_its_spin_eV": 0.0, "distance_to_the_conduction_bottom_of_the_other_spin_eV": 0.46, "hole_mass_mₑ": 29, "hole_masses_by_direction_mₑ": {"in the ab plane": 21, "along c": "over 50"}, "hole_density_of_states_mass_mₑ": 7.5, "effective_density_of_valence_states_at_300_K_per_cm3": 5.1e+20, "valence_top_at": "Γ", "distance_to_the_next_valence_band_of_its_spin_eV": 0.0, "distance_to_the_valence_top_of_the_other_spin_eV": "over 3"}, "structure": {"cell": {"a": 7.275, "c": 14.495}, "sites": [["Rb", "2b", 0, 0, 0], ["Sc", "2c", "1/3", "2/3", 0.25], ["Pu", "2d", "2/3", "1/3", 0.25], ["Br", "12i", 0.0259, 0.3806, 0.1389]], "relaxed_in": "r²SCAN+rVV10", "starting_structure": "a calculated one from the Alexandria database"}, "ground_state": {"method": "r²SCAN+rVV10", "program": "dft", "energy_above_hull_meV_per_atom": 33, "magnetic_order": "ferromagnetic", "kind_of_order_is_decided_in_this_method": false}, "notes_on_the_results": {"notes": ["Holes, whose edge lies at Γ: 20.7 mₑ in the ab plane and 170 along c, with a harmonic mean of 29.2. Their density-of-states mass, that of one band with both spins which would hold as many carriers as all their valleys do, is 7.46 mₑ. At the edge's own wavevector, the next band of its spin lies 0.03 eV lower. Among the states within 0.1 eV of the edge, that vertical distance falls to zero. The other spin's edge lies about 3.71 eV lower.", "The gap of these bands, 0.38 eV, is well under HSE06's, 0.80, so their edges may be other states than the real ones, or have other shapes.", "The remaining notes are on the crystal's structure and ground state.", "The ground state's moments on plutonium are the spins alone, without the orbital moments that spin–orbit coupling brings. The real moments on plutonium, and their order, may be quite different, or they may vanish.", "The magnetic order is undecided, since the lowest states are too close to rank with confidence.", "A distortion to a lower symmetry strains the crystal by up to 2.1% and shifts atoms by up to 0.08 Å, which is averaged out in the structure that is given."], "on_the_method": {"known_error": "We have no test on magnets or on bands as narrow as its electrons' and holes', whose masses depend strongly on the functional, and whose real carriers often hop as small polarons."}}, "run_times": {"this_property": ["r²SCAN+rVV10 single point with band energies, 5 runs (18 atoms, 60 k-points, spin-polarised): from 2.7 min (bands at 1 k-point) to 7.9 min (bands at 320 k-points) on 16 vCPUs (Intel Xeon), summing to 25 min.", "BoltzTraP2, band interpolation and Boltzmann transport (18 atoms, 17 bands, 242 irreducible k-points): 3 s on 4 vCPUs (AMD EPYC).", "Together these used 6.8 vCPU-hours."]}}